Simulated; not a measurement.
{"formula": "Ca2VO4Cl", "space_group": "Pbcm", "property": "point defect", "of": {"defect": "Cl vacancy"}, "method": {"name": "r²SCAN supercell at one k-point, searched from several starting structures in PBEsol, corrected for its size, and set against HSE06's band edges", "program": "VASP 6.6.1, with our DFT code for the band edges and the permittivity, and pydefect 0.10.1 for the correction", "known_error": "Seven anion vacancies' levels were 0.6 eV from measured ones on average; formation energies were 0.5 eV off for Schottky and Frenkel pairs, nearly all in halides, and a like calculation of neutral oxygen vacancies was 0.8 eV off."}, "notes": ["Charges from +1 to −1 were calculated, in a supercell of 64 atoms whose images lie 9.5 Å apart. There, at one mean-value k-point, away from Γ, VASP relaxed five defect structures with PBEsol, and then, with r²SCAN, the best at each charge that the defect held. A relaxation stops, often at its first step in the second functional, once it is predicted to gain under 4 meV more in the first or 8 meV in the second, and that gain is counted. One that runs out of steps may have up to 50 meV left. The size correction (after Kumagai and Oba) uses a static permittivity of 8.7 to 11.1 by axis.", "In such a compound of V, HSE06's gap may be too wide as well as too narrow, and the levels' depths err with it. The edges' error also passes into the formation energies of charged states, and of those with a shallow or localised carrier.", "The remaining notes are on the crystal's structure and ground state.", "In our tests on thirteen oxides of pentavalent V, the gap in r²SCAN was from 13% narrower than the measured one to 30% wider, and more often wider."], "values": {"host_band_gap_eV": 4.93, "stable_charges": [1, 0], "further_charges_may_be_stable": true, "transition_levels": [{"charges": "+1/0", "above_valence_band_eV": 3.45, "below_conduction_band_eV": 1.48, "kind": "electron localised at the defect"}], "formation_energy_with_fermi_level_at_valence_band_top_eV": {"+1": -3.13, "0": 0.32}, "formation_energy_with_fermi_level_in_mid_gap_eV": -0.66, "growth_for_these_energies": {"favours_the_defect": "most", "chemical_potentials_from_elements_at_0_K_eV": {"Cl": -3.0}, "in_equilibrium_with": ["solid Ca₅V₃O₁₂Cl from the Materials Project", "solid CaO from the Materials Project", "solid CaV₂O₄ from the Materials Project"]}, "opposite_growth": {"chemical_potentials_from_elements_at_0_K_eV": {"Cl": -1.2}, "in_equilibrium_with": ["Cl₂ gas at 1000 K and 1 bar"], "adds_to_formation_energy_eV": 1.8}, "unpaired_electrons": {"+1": 0, "0": 1}, "capture_of_a_carrier": {"charge_before": 0, "captures": "hole", "zero_phonon_line_eV": 3.45, "relaxation_energy_eV": 1.1, "mean_phonon_energy_meV": 70, "huang_rhys_factor": 15.8, "classical_barrier_to_nonradiative_capture_eV": 1.27, "emission_peak_if_radiative_eV": 2.36, "emission_width_at_300_K_eV": 0.7}}, "structure": {"cell": {"a": 6.291, "b": 7.13, "c": 11.036}, "sites": [["Ca", "4c", 0.1207, 0.25, 0], ["Ca", "4d", 0.3603, 0.528, 0.25], ["V", "4c", 0.6258, 0.25, 0], ["O", "8e", 0.2107, 0.5651, 0.0286], ["O", "8e", 0.464, 0.231, 0.624], ["Cl", "4d", 0.0146, 0.808, 0.25]], "relaxed_in": "r²SCAN", "starting_structure": "a measured one from the Crystallography Open Database"}, "ground_state": {"method": "r²SCAN", "program": "our DFT code", "energy_above_hull_meV_per_atom": 0, "magnetic_order": "none"}, "notes_on_the_results": {"notes": ["Aligned by the mean electrostatic potential, HSE06's valence-band top lies 0.56 eV below r²SCAN's, and its conduction-band bottom 0.55 eV above r²SCAN's, whose gap is 3.82 eV with the supercell's settings. Unless it is said below, a deep level stays put while those edges move, so its depth changes by that edge's shift.", "At the level (+1/0) the electron is localised on a single V (one with 4 O neighbours). Its energy is taken from the orbital that it fills, in the distorted cell with that orbital empty, since r²SCAN would spread it out, and moves with the conduction-band bottom from r²SCAN to HSE06. It isn't known whether the defect can turn negative, since no starting structure put a second electron into the first one's distortion.", "At a charge of +1, its 4 nearest Ca (at first 2.83 to 2.95 Å away) move about 0.15 Å outwards, and its 8 nearest O (at first 3.24 to 3.43 Å away) move about 0.05 Å inwards. At a charge of 0 the defect has the localised electron. 79% of its orbital is on one V. The V's 4 bonds to O, of 1.72 Å, lengthen by 0.06 Å.", "At a charge of 0 the defect can capture a hole from the valence-band top, which frees 3.45 eV. The atoms then move, by 2.2 amu^½ Å in mass-weighted distance, and give 1.10 eV to phonons, so the emission peaks at 2.36 eV. Of that relaxation, 0.36 eV is the correction for the cell's size, mostly for the ions' polarisation beyond it. The motion and its forces are only those within the cell. By the forces that set off that motion, the phonons' mean energy is 70 meV, and so the Huang–Rhys factor is 16. That makes the band 0.65 eV wide at half its height in the cold, and 0.70 eV at 300 K. The two states' parabolas cross 1.3 eV up, which is the classical barrier to capture without light. Any error in HSE06's gap passes into these energies. Stiff modes rule the phonons' mean energy, so the Huang–Rhys factor is a lower bound. The hole is taken from its band's edge, though by this method it first traps itself in this crystal, by 0.81 eV, which would lower the zero-phonon line by as much. In our tests in GaN, this method's emission peaks were 0.15 to 0.9 eV too low.", "By this method an electron also traps itself in the perfect crystal, by 1.01 eV, so no more than the rest of its depth binds it to the defect.", "Cl₂ and O₂ are taken as no richer than at 1000 K and 1 bar, and all else is at 0 K. With the Fermi level less than 3.13 eV above the valence-band top its energy is below zero, so it would form until it had pushed the Fermi level back."]}, "run_times": {"this_property": ["Our DFT code, r²SCAN single point (32 atoms, 24 k-points): 44 s on 4 vCPUs (Intel Xeon).", "Our DFT code, HSE06 single point with band energies (32 atoms, 12 k-points, bands at 1 k-point): 3.4 min on 16 vCPUs (Intel Xeon).", "Our DFT code, r²SCAN single point with band energies (32 atoms, 54 k-points, bands at 4 k-points): 11 s on 16 vCPUs (Intel Xeon).", "Our DFT code, r²SCAN DFPT Γ-point phonons, permittivity and Born charges with their ground state (32 atoms, 24 k-points, further k-points of its own for the field's response): 2.1 min on 16 vCPUs (Intel Xeon).", "pydefect, finite-size charge corrections, 7 runs: 2 to 4 s each on 4 vCPUs, summing to 19 s.", "Its runs, timed or not, include those on the perfect crystal, and any on an element, but not those behind its hull of competing phases."]}}